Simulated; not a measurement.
{"formula": "Ba2CrTaO6", "space_group": "Fm-3m", "property": "orbital make-up of the electronic states", "method": {"name": "r²SCAN+U (U = 1 eV on Cr), with Löwdin's projections of the states", "program": "our DFT code", "known_error": "In our tests on eleven compounds of Cr to Ni, VASP's U, which acts on other orbitals than our DFT code's, gave the d states 1 to 9 points more of the valence edge, in one made the lowest empty state another band's, and moved the d states' centre up by up to 0.4 eV and the anion's p down by up to 0.6 in the five where those were compared, while another choice of orbitals often changes a share by 10 to 60% of itself."}, "notes": ["Our DFT code projects the states on free atoms' orbitals, made orthogonal by Löwdin's method, and our own script averages over energy, so counts and shares are approximate.", "A shell's centre is the mean energy of the middle 80% of its filled states, over all its element's atoms, and its marks are the means around their 10% and 90% points. Its count includes its share of the bonds, so a formally empty shell has one too.", "What a shell has below the lowest energy that is counted, as in the 2s bands of N, O and F, is left out, so its count can be short.", "Energies are from the valence-band top, and states are counted down to −12 eV, or −17 for Ba 5p. A shell may have gaps between its marks, so its centre is a mean and needn't be a level. Weight in a distant band can pull a mark far out, and the centre too.", "The U lowers the filled states of the shell that it acts on and raises the empty ones, so these figures depend on its size.", "The shares of the highest filled and the lowest empty state are means over any states that are degenerate with them. Those within 0.3 eV can differ, since a flatter band nearby can outweigh that state.", "The rest of the states lies in shells that aren't named, such as most elements' outer s, or in no orbital, as between the atoms. Most metals' empty p shells aren't projected on, so their neighbours' counts and shares take in part of that weight.", "The empty d shell of Ba is projected on for the shares, and not for the counts.", "The d shell of Ba is wide enough to take in part of the neighbours' states, so its weight in the filled states can be too high.", "These states are calculated without spin–orbit coupling, which would split Ba 5p and Ta 5d.", "The remaining notes are on the crystal's structure and ground state.", "In our tests on oxides, the gap in r²SCAN with a U missed measured ones by 0.5 eV on average, and was about as often too wide as too narrow.", "r²SCAN+U can choose the wrong magnetic order, or give one to a crystal that really has none."], "caution": "The crystal's structure or ground state is in some doubt; see the notes after the results.", "values": {"filled_shells": {"Ba 5p": {"electrons_per_atom": 5.9, "centre_eV": -10.75, "lower_mark_eV": -11.1, "upper_mark_eV": -8.8}, "Cr 3d": {"electrons_per_atom": 4.1, "centre_eV": -2.29, "lower_mark_eV": -4.6, "upper_mark_eV": -0.3}, "Ta 5d": {"electrons_per_atom": 2.5, "centre_eV": -4.07, "lower_mark_eV": -6.1, "upper_mark_eV": -2.6}, "O 2p": {"electrons_per_atom": 5.1, "centre_eV": -2.71, "lower_mark_eV": -4.9, "upper_mark_eV": -1.0}}, "shares_within_0.3_eV_of_the_valence_band_top_percent": {"Cr 3d": 48, "O 2p": 46, "Ba 5d": 2, "Ta 5d": 1, "the rest": 3}, "shares_within_0.3_eV_of_the_conduction_band_bottom_percent": {"Cr 3d": 62, "Ta 5d": 19, "O 2p": 8, "Ba 5d": 2, "the rest": 9}, "shares_of_the_highest_filled_state_percent": {"Cr 3d": 49, "O 2p": 47, "Ba 5d": 2, "the rest": 2}, "shares_of_the_lowest_empty_state_percent": {"Cr 3d": 47, "Ta 5d": 44, "Ba 5d": 5, "O 2p": 3, "the rest": 1}}, "structure": {"cell": {"a": 8.061}, "sites": [["Ba", "8c", 0.25, 0.25, 0.25], ["Cr", "4a", 0, 0, 0], ["Ta", "4b", 0.5, 0.5, 0.5], ["O", "24e", 0.2519, 0, 0]], "relaxed_in": "r²SCAN+U (U = 1 eV on Cr)", "starting_structure": "a calculated one from the Alexandria database"}, "ground_state": {"method": "r²SCAN+U", "program": "our DFT code", "energy_above_hull_meV_per_atom": 0, "magnetic_order": "antiferromagnetic"}, "notes_on_the_results": {"notes": ["The highest energy at which Ba 5p holds most of the states is −10.38 eV, and the next band begins 4.50 eV above that.", "The remaining notes are on the crystal's structure and ground state.", "In rougher runs, whose k-points may differ, another magnetic order has nearly the lowest one's energy, and a gap in r²SCAN+U that is about 0.5 eV wider."]}, "run_times": {"this_property": ["Our DFT code, r²SCAN+U single point with density of states, 2 runs (20 atoms, 75 k-points, 700-point k-mesh for the density of states, spin-polarised): 41 to 43 s each on 16 vCPUs (AMD EPYC).", "Of these, the runs added for the analysis of the shells (methods run: r²SCAN+U) used 11 vCPU-minutes.", "Of these, the runs added for the analysis of the band edges (methods run: r²SCAN+U) used 11 vCPU-minutes.", "A calculation may also rest on runs that weren't added for it."]}}